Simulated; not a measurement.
{"formula": "Rb2NaGaO3", "space_group": "C2/m", "property": "orbital make-up of the electronic states", "method": {"name": "r²SCAN, with Löwdin's projections of the states", "program": "our DFT code", "known_error": "In our tests on 61 crystals, our DFT code and VASP agreed within 0.05 eV on a centre and 1 point on a share nine times in ten, but another choice of orbitals often changes a share by 10 to 60% of itself, and typically moves a centre by 0.1 eV, or by 0.3 for an early metal's d and 0.7 for a metal's p."}, "notes": ["Our DFT code projects the states on free atoms' orbitals, made orthogonal by Löwdin's method, and our own script averages over energy, so counts and shares are approximate.", "A shell's centre is the mean energy of the middle 80% of its filled states, over all its element's atoms, and its marks are the means around their 10% and 90% points. Its count includes its share of the bonds, so a formally empty shell has one too.", "What a shell has below the lowest energy that is counted, as in the 2s bands of N, O and F, is left out, so its count can be short.", "Energies are from the valence-band top, and states are counted down to −12 eV, or −17 for Rb 4p and Ga 4s. A shell may have gaps between its marks, so its centre is a mean and needn't be a level. Weight in a distant band can pull a mark far out, and the centre too.", "The shares of the highest filled and the lowest empty state are means over any states that are degenerate with them. Those within 0.3 eV can differ, since a flatter band nearby can outweigh that state.", "These states are calculated without spin–orbit coupling, which would split Rb 4p.", "The remaining notes are on the crystal's structure and ground state.", "The gap in r²SCAN is typically 20 to 30% too narrow, by our tests."], "caution": "Some of these results are doubtful; see the notes after them.", "values": {"filled_shells": {"Rb 4p": {"electrons_per_atom": 5.9, "centre_eV": -10.07, "lower_mark_eV": -10.6, "upper_mark_eV": -9.5}, "Ga 4s": {"electrons_per_atom": 0.6, "centre_eV": -5.44, "lower_mark_eV": -16.1, "upper_mark_eV": -3.8}, "Ga 4p": {"electrons_per_atom": 0.8, "centre_eV": -2.21, "lower_mark_eV": -4.6, "upper_mark_eV": -1.2}, "O 2p": {"electrons_per_atom": 5.2, "centre_eV": -1.03, "lower_mark_eV": -3.3, "upper_mark_eV": -0.2}}, "shares_within_0.3_eV_of_the_valence_band_top_percent": {"O 2p": 95, "the rest": 4}, "shares_within_0.3_eV_of_the_conduction_band_bottom_percent": {"O 2p": 6, "Ga 4s": 4, "Ga 4p": 1, "the rest": 89}, "shares_of_the_highest_filled_state_percent": {"O 2p": 97, "the rest": 3}, "shares_of_the_lowest_empty_state_percent": {"Ga 4s": 4, "O 2p": 3, "Ga 4p": 1, "the rest": 92}}, "structure": {"cell": {"a": 6.323, "b": 10.705, "c": 7.508, "beta": 106.47}, "sites": [["Rb", "4g", 0, 0.2107, 0], ["Rb", "4i", 0.1548, 0, 0.3501], ["Na", "4h", 0, 0.2608, 0.5], ["Ga", "4i", 0.3864, 0, 0.8147], ["O", "4i", 0.3083, 0, 0.0437], ["O", "8j", 0.2064, 0.3581, 0.3221]], "relaxed_in": "r²SCAN", "starting_structure": "a calculated one, made by putting other elements into a structure from the Materials Project or the Crystallography Open Database and relaxing it with the learned potential PET-OMat"}, "ground_state": {"method": "r²SCAN", "program": "our DFT code", "energy_above_hull_meV_per_atom": 8, "magnetic_order": "none"}, "notes_on_the_results": {"notes": ["The highest energy at which Rb 4p holds most of the states is −9.27 eV, and the next band begins 4.55 eV above that.", "The rest of the states lies in shells that aren't named, such as most elements' outer s, or in no orbital, as between the atoms. At the conduction-band bottom it is so large that the named shells are a poor description. Most metals' empty p shells aren't projected on, so their neighbours' counts and shares take in part of that weight."]}, "run_times": {"this_property": ["Our DFT code, r²SCAN single point with density of states (14 atoms, 100 k-points, 968-point k-mesh for the density of states): 55 s on 16 vCPUs (Intel Xeon)."]}}